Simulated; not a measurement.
{"formula": "TiO2", "space_group": "C2/m", "property": "point defect", "of": {"defect": "C on O's site", "site": ["O", "4i", 0.264, 0, 0.1531]}, "method": {"name": "r²SCAN supercell at one k-point, searched from several starting structures in PBEsol, relaxed in VASP, given its energies by single points in our DFT code, corrected for its size, and set against HSE06's band edges", "program": "VASP 6.6.1 for the supercells' structures, with our DFT code for their energies, our DFT code for the band edges and the permittivity, and pydefect 0.10.1 for the correction", "known_error": "Twenty-four acceptors' levels were 0.26 eV from measured ones on average, and mostly too deep; formation energies were 0.5 eV off for Schottky and Frenkel pairs, nearly all in halides, and a like calculation of neutral oxygen vacancies was 0.8 eV off. All those tests but the oxygen vacancies' had VASP's energies for the supercells, and not our DFT code's. The cells weren't relaxed again in our DFT code, which would usually change the energies only slightly."}, "notes": ["No charge more positive than +4 was calculated, though it may reach one, so a level may be missing, and the formation energy too high. Only the nearest neighbours are listed, so longer bonds may be left out. In such a compound of Ti, HSE06's gap may be too wide as well as too narrow, and the levels' depths err with it. The edges' error also passes into the formation energies of charged states, and of those with a shallow or localised carrier.", "The remaining notes are on the crystal's structure and ground state.", "In a wide-gap oxide of Ti, V, Nb, Ta, Mo or W, the gap in r²SCAN is typically 0 to 15% below the measured edge of absorption, by our tests."], "caution": "Some of these results are doubtful; see the notes after them.", "values": {"host_band_gap_eV": 4.38, "stable_charges": [4, -2], "further_charges_may_be_stable": true, "transition_levels": [{"charges": "+4/-2", "above_valence_band_eV": 3.0, "below_conduction_band_eV": 1.37}], "formation_energy_with_fermi_level_at_valence_band_top_eV": {"+4": -8.11, "+2": null, "+1": null, "0": 4.47, "-1": 7.42, "-2": 9.91}, "formation_energy_with_fermi_level_in_mid_gap_eV": null, "growth_for_these_energies": {"favours_the_defect": "most", "chemical_potentials_from_elements_at_0_K_eV": {"C": 0.0, "O": -3.95}, "in_equilibrium_with": ["elemental C", "solid Ti₆C₃O₄ from our own calculations"]}}, "structure": {"cell": {"a": 12.187, "b": 3.733, "c": 6.561, "beta": 107.01}, "sites": [["Ti", "4i", 0.1007, 0, 0.2097], ["Ti", "4i", 0.1944, 0, 0.7827], ["O", "4i", 0.0583, 0, 0.8705], ["O", "4i", 0.133, 0, 0.5036], ["O", "4i", 0.264, 0, 0.1531], ["O", "4i", 0.3615, 0, 0.7942]], "relaxed_in": "r²SCAN", "starting_structure": "a calculated one from the Materials Project"}, "ground_state": {"method": "r²SCAN", "program": "our DFT code", "energy_above_hull_meV_per_atom": 0, "magnetic_order": "none"}, "notes_on_the_results": {"notes": ["Charges from +4 to −2 were calculated, in a supercell of 96 atoms whose images lie 9.9 Å apart. There, at one mean-value k-point, away from Γ, VASP relaxed 25 defect structures with PBEsol, and then, with r²SCAN, the best at each charge that the defect held. A relaxation stops, often at its first step in the second functional, once it is predicted to gain under 4 meV more in the first or 8 meV in the second, and that gain is counted. One that runs out of steps may have up to 50 meV left. The size correction (after Kumagai and Oba) uses a static permittivity of 26 to 32 by axis. Of three sites it is on the one that is lowest at a charge of −2, by 0.51 and 1.47 eV in PBEsol. Its other charges were started only there, and on another site its levels may differ. Of the four sites that O has, only three were calculated.", "Aligned by the mean electrostatic potential, HSE06's valence-band top lies 0.63 eV below r²SCAN's, and its conduction-band bottom 0.57 eV above r²SCAN's, whose gap is 3.18 eV with the supercell's settings. Unless it is said below, a deep level stays put while those edges move, so its depth changes by that edge's shift.", "The formation energies and levels are from single points in our DFT code with r²SCAN, at the same k-point, on the structures that VASP relaxed: the perfect cell's and the defect's at charges of +4, +3, +2, +1, 0, −1 and −2, and also as the trapped electron distorts it. The elements' energies are our DFT code's too, as the chemical potentials are. The structures, the spins and the orbitals that decide which states count are VASP's. So are r²SCAN's own gap and band edges above.", "The level (+4/−2) takes more than one electron at once, but a charge between may be stable, so a negative U isn't shown.", "At a charge of −2, it has 4 Ti at 1.94 to 2.13 Å, where O had 4 Ti at 1.95 to 2.33 Å. At a charge of +4, it has 3 O at 1.38 to 1.42 Å, where O had 4 Ti at 1.95 to 2.33 Å (of which 4 Ti are now 2.51 to 4.07 Å away), and lies 1.8 Å off the site.", "At a charge of 0 it or the atoms near it can rearrange, but the best such structure that was found misses being stable by 0.57 eV where it comes nearest: it has 1 O at 1.41 Å and 3 Ti at 2.04 to 2.23 Å, where O had 4 Ti at 1.95 to 2.33 Å (of which 1 Ti is now 3.26 Å away), and lies 1.0 Å off the site, and one O atom has moved 0.7 Å towards the defect's site.", "These further numbers aren't settled. The distortion that traps the electron costs 0.97 eV, so that its light would peak at 2.74 eV.", "O₂ is taken as no richer than at 1000 K and 1 bar, and all else is at 0 K. With the Fermi level near enough to the valence-band top its energy is below zero, so it would form until it had pushed the Fermi level back.", "Another form of this crystal is 2 meV per atom lower, so this one may be unstable to a distortion that this supercell can't hold.", "With two or more holes, this defect may have a lower structure than the search found, since the atoms around it can then bond or move in more ways than were tried. So the values that this is likeliest to change aren't given, and the others are for the structures that were found."]}, "run_times": {"this_property": ["Our DFT code, r²SCAN single point, 10 runs: from 7 s (12 atoms, 72 k-points) to 3.2 min (96 atoms, 1 k-point, spin-polarised, charged cell) on 4 vCPUs, summing to 16 min.", "Our DFT code, HSE06 single point with band energies (12 atoms, 36 k-points, bands at 6 k-points): 52 s on 16 vCPUs (AMD EPYC).", "Our DFT code, r²SCAN single point with band energies, 2 runs (12 atoms, 135 k-points): 7 s (bands at 4 k-points) and 17 s (bands at 18 k-points) on 4 vCPUs.", "Our DFT code, r²SCAN DFPT Γ-point phonons, permittivity and Born charges with their ground state (12 atoms, 72 k-points, further k-points of its own for the field's response): 17 s on 16 vCPUs (AMD EPYC).", "pydefect, finite-size charge corrections, 34 runs: 2 to 6 s each on 4 vCPUs, summing to 89 s.", "Its runs, timed or not, include those on the perfect crystal, and any on an element, but not those behind its hull of competing phases."]}}